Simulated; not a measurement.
{"material": "amorphous Y₀.₆Be₀.₄O₁.₃ on 4H-SiC", "family": "amorphous insulators on GaN and silicon carbide", "design": {"channel": "4H-SiC", "host": "Y", "guest": "Be", "share": 0.4, "nitrogen": 0}, "what": "one periodic stack of amorphous Y₀.₆Be₀.₄O₁.₃ and 4H-SiC(0001), with two interfaces", "formula": "Be19Y28C120H24O73Si120", "method": "Quenched from the melt with the learned potential PET-MAD, and partly relaxed in r²SCAN with the channel's inner planes held. The barriers use this stack's line-up, HSE06 edges for the channel, and dielectric-dependent PBE0 edges for the vibrating glass. The channel is two mirrored halves, whose backs are capped with hydrogen and face each other across a gap.", "check_against_measurements": {"summary": "Barriers for holes were compared with 18 photoemission values from three groups, mostly of simple oxides on GaN. A change of insulator within one group's values was 0.63 eV off, against 1.03 eV for predicting no change, but among the metal oxides alone it was hardly better than predicting no change. Barriers for electrons failed the same check (1.6 eV off, no better than no change), and oxynitrides, the interface's own dipole and the other properties are unchecked.", "properties": {"barrier for holes": {"bar": "missed, with an error in a change of 0.63 eV, where 0.5 was allowed and predicting no change gives 1.03", "least_change_taken_as_resolved": "0.65 eV"}}, "failed": {"barrier for electrons": "an error in a change of 1.63 eV, against a bar of 0.50 and 1.60 for predicting no change"}}, "known_limit": "Against 12 measured cases on GaN and SiC, ten of this method's conduction edges were within about 0.8 eV, as often high as low. MgO's was about 3 eV too low, and that of an oxide of Al and Ti 1.5 eV too high. So a change in the barrier for electrons between insulators was no better than predicting none.", "caveats": ["By our own rule, a cell is partly crystallised if its cations' strongest Bragg peak is over half a perfect crystal's. Glassy ones have 0.15 to 0.4 of it, and some lie between.", "The hybrid's gaps of these glasses can miss those of real films by about 2 eV either way. Silica's is 9.9 eV against a measured 8.9 (Afanas'ev and Stesmans, 2000), and MgO's barriers on GaN are 2.3 eV for holes and 0.1 for electrons, against a measured 1.2 and 2.8 (Supardan and colleagues, 2019)."], "quench_ps": 13.8, "partly_crystallised": false, "strongest_bragg_peak_of_the_cations": 0.145, "barriers_ev": {"electrons": 1.127, "holes": 2.082}, "r2scan_gap_at_one_k_point_ev": 2.57, "largest_force_left_ev_angstrom": 0.12, "structure_from_learned_potential": {"lattice_angstrom": [[9.228, 5.328, 0.0], [-9.228, 5.328, 0.0], [0.0, 0.0, 44.649]], "sites_fractional": [["Si", 0.0048, 0.51, 0.6118], ["Si", 0.1661, 0.8353, 0.6136], ["Si", 0.9987, 0.9988, 0.6148], ["Si", 0.1713, 0.3376, 0.616], ["Si", 0.333, 0.669, 0.6136], ["Si", 0.3347, 0.172, 0.6144], ["Si", 0.499, 0.5012, 0.6132], ["Si", 0.67, 0.836, 0.6134], ["Si", 0.4973, 0.002, 0.6145], ["Si", 0.6709, 0.334, 0.6149], ["Si", 0.8317, 0.6653, 0.6157], ["Si", 0.8304, 0.1618, 0.6137], ["C", 0.1708, 0.673, 0.5983], ["C", 0.3319, 0.0035, 0.6005], ["C", 0.1663, 0.1685, 0.6011], ["C", 0.3332, 0.5024, 0.5997], ["C", 0.5012, 0.8358, 0.6007], ["C", 0.5028, 0.3349, 0.6002], ["C", 0.6671, 0.6671, 0.6003], ["C", 0.8353, 0.0006, 0.5989], ["C", 0.6657, 0.1661, 0.6], ["C", 0.8336, 0.5018, 0.5998], ["C", 0.9984, 0.832, 0.6006], ["C", 0.0012, 0.3355, 0.6019], ["Si", 0.1675, 0.668, 0.5567], ["Si", 0.333, 0.0008, 0.5576], ["Si", 0.1664, 0.1671, 0.558], ["Si", 0.333, 0.5002, 0.5574], ["Si", 0.5002, 0.8338, 0.5577], ["Si", 0.5006, 0.3333, 0.5576], ["Si", 0.667, 0.6667, 0.5577], ["Si", 0.8338, 0.0001, 0.5572], ["Si", 0.6663, 0.1665, 0.5576], ["Si", 0.8329, 0.5004, 0.5575], ["Si", 0.9993, 0.8327, 0.5578], ["Si", 0.0004, 0.3334, 0.5581], ["C", 0.1667, 0.5, 0.5434], ["C", 0.3333, 0.8333, 0.5434], ["C", 0.1667, 1.0, 0.5434], ["C", 0.3333, 0.3333, 0.5434], ["C", 0.5, 0.6667, 0.5434], ["C", 0.5, 0.1667, 0.5434], ["C", 0.6667, 0.5, 0.5434], ["C", 0.8333, 0.8333, 0.5434], ["C", 0.6667, 1.0, 0.5434], ["C", 0.8333, 0.3333, 0.5434], ["C", 0.0, 0.6667, 0.5434], ["C", 0.0, 0.1667, 0.5434], ["Si", 0.1667, 0.5, 0.501], ["Si", 0.3333, 0.8333, 0.501], ["Si", 0.1667, 1.0, 0.501], ["Si", 0.3333, 0.3333, 0.501], ["Si", 0.5, 0.6667, 0.501], ["Si", 0.5, 0.1667, 0.501], ["Si", 0.6667, 0.5, 0.501], ["Si", 0.8333, 0.8333, 0.501], ["Si", 0.6667, 1.0, 0.501], ["Si", 0.8333, 0.3333, 0.501], ["Si", 0.0, 0.6667, 0.501], ["Si", 0.0, 0.1667, 0.501], ["C", 0.1667, 0.6667, 0.4869], ["C", 0.3333, 0.0, 0.4869], ["C", 0.1667, 0.1667, 0.4869], ["C", 0.3333, 0.5, 0.4869], ["C", 0.5, 0.8333, 0.4869], ["C", 0.5, 0.3333, 0.4869], ["C", 0.6667, 0.6667, 0.4869], ["C", 0.8333, 0.0, 0.4869], ["C", 0.6667, 0.1667, 0.4869], ["C", 0.8333, 0.5, 0.4869], ["C", 0.0, 0.8333, 0.4869], ["C", 0.0, 0.3333, 0.4869], ["Si", 0.1667, 0.6667, 0.4446], ["Si", 0.3333, 0.0, 0.4446], ["Si", 0.1667, 0.1667, 0.4446], ["Si", 0.3333, 0.5, 0.4446], ["Si", 0.5, 0.8333, 0.4446], ["Si", 0.5, 0.3333, 0.4446], ["Si", 0.6667, 0.6667, 0.4446], ["Si", 0.8333, 0.0, 0.4446], ["Si", 0.6667, 0.1667, 0.4446], ["Si", 0.8333, 0.5, 0.4446], ["Si", 0.0, 0.8333, 0.4446], ["Si", 0.0, 0.3333, 0.4446], ["C", 1.0, 0.5, 0.4306], ["C", 0.1667, 0.8333, 0.4306], ["C", 0.0, 0.0, 0.4306], ["C", 0.1667, 0.3333, 0.4306], ["C", 0.3333, 0.6667, 0.4306], ["C", 0.3333, 0.1667, 0.4306], ["C", 0.5, 0.5, 0.4306], ["C", 0.6667, 0.8333, 0.4306], ["C", 0.5, 1.0, 0.4306], ["C", 0.6667, 0.3333, 0.4306], ["C", 0.8333, 0.6667, 0.4306], ["C", 0.8333, 0.1667, 0.4306], ["Si", 1.0, 0.5, 0.3882], ["Si", 0.1667, 0.8333, 0.3882], ["Si", 0.0, 0.0, 0.3882], ["Si", 0.1667, 0.3333, 0.3882], ["Si", 0.3333, 0.6667, 0.3882], ["Si", 0.3333, 0.1667, 0.3882], ["Si", 0.5, 0.5, 0.3882], ["Si", 0.6667, 0.8333, 0.3882], ["Si", 0.5, 1.0, 0.3882], ["Si", 0.6667, 0.3333, 0.3882], ["Si", 0.8333, 0.6667, 0.3882], ["Si", 0.8333, 0.1667, 0.3882], ["C", 0.1667, 0.6667, 0.3741], ["C", 0.3333, 0.0, 0.3741], ["C", 0.1667, 0.1667, 0.3741], ["C", 0.3333, 0.5, 0.3741], ["C", 0.5, 0.8333, 0.3741], ["C", 0.5, 0.3333, 0.3741], ["C", 0.6667, 0.6667, 0.3741], ["C", 0.8333, 0.0, 0.3741], ["C", 0.6667, 0.1667, 0.3741], ["C", 0.8333, 0.5, 0.3741], ["C", 0.0, 0.8333, 0.3741], ["C", 0.0, 0.3333, 0.3741], ["H", 0.1667, 0.6667, 0.3501], ["H", 0.3333, 0.0, 0.3501], ["H", 0.1667, 0.1667, 0.3501], ["H", 0.3333, 0.5, 0.3501], ["H", 0.5, 0.8333, 0.3501], ["H", 0.5, 0.3333, 0.3501], ["H", 0.6667, 0.6667, 0.3501], ["H", 0.8333, 0.0, 0.3501], ["H", 0.6667, 0.1667, 0.3501], ["H", 0.8333, 0.5, 0.3501], ["H", 0.0, 0.8333, 0.3501], ["H", 0.0, 0.3333, 0.3501], ["Si", 0.0012, 0.5065, 0.9974], ["Si", 0.1704, 0.8396, 0.0017], ["Si", 0.0028, 0.007, 0.0001], ["Si", 0.1666, 0.3337, 0.0017], ["Si", 0.3304, 0.6637, 0.0003], ["Si", 0.331, 0.1716, 0.0018], ["Si", 0.4966, 0.5033, 0.0015], ["Si", 0.6671, 0.8368, 0.9983], ["Si", 0.5002, 0.0054, 0.0013], ["Si", 0.6659, 0.3332, 0.999], ["Si", 0.8317, 0.6677, 0.9982], ["Si", 0.8291, 0.1704, 0.9986], ["C", 0.1662, 0.6695, 0.0136], ["C", 0.335, 0.0059, 0.0154], ["C", 0.166, 0.169, 0.0157], ["C", 0.3307, 0.5006, 0.0159], ["C", 0.4985, 0.8351, 0.0126], ["C", 0.5007, 0.3365, 0.0136], ["C", 0.6667, 0.67, 0.0134], ["C", 0.833, 0.0038, 0.0128], ["C", 0.6656, 0.169, 0.0147], ["C", 0.8326, 0.5014, 0.0126], ["C", 0.9992, 0.8356, 0.013], ["C", 0.9988, 0.3368, 0.0123], ["Si", 0.1661, 0.6665, 0.0562], ["Si", 0.3338, 0.0011, 0.0572], ["Si", 0.1664, 0.1669, 0.0573], ["Si", 0.3328, 0.5001, 0.0572], ["Si", 0.5, 0.8335, 0.056], ["Si", 0.5005, 0.3339, 0.0564], ["Si", 0.6671, 0.6676, 0.056], ["Si", 0.8331, 0.0007, 0.0558], ["Si", 0.6667, 0.1673, 0.0566], ["Si", 0.8333, 0.5002, 0.0556], ["Si", 0.9993, 0.8333, 0.056], ["Si", 0.9993, 0.3341, 0.0557], ["C", 0.1667, 0.5, 0.0704], ["C", 0.3333, 0.8333, 0.0704], ["C", 0.1667, 1.0, 0.0704], ["C", 0.3333, 0.3333, 0.0704], ["C", 0.5, 0.6667, 0.0704], ["C", 0.5, 0.1667, 0.0704], ["C", 0.6667, 0.5, 0.0704], ["C", 0.8333, 0.8333, 0.0704], ["C", 0.6667, 1.0, 0.0704], ["C", 0.8333, 0.3333, 0.0704], ["C", 0.0, 0.6667, 0.0704], ["C", 0.0, 0.1667, 0.0704], ["Si", 0.1667, 0.5, 0.1128], ["Si", 0.3333, 0.8333, 0.1128], ["Si", 0.1667, 1.0, 0.1128], ["Si", 0.3333, 0.3333, 0.1128], ["Si", 0.5, 0.6667, 0.1128], ["Si", 0.5, 0.1667, 0.1128], ["Si", 0.6667, 0.5, 0.1128], ["Si", 0.8333, 0.8333, 0.1128], ["Si", 0.6667, 1.0, 0.1128], ["Si", 0.8333, 0.3333, 0.1128], ["Si", 0.0, 0.6667, 0.1128], ["Si", 0.0, 0.1667, 0.1128], ["C", 0.1667, 0.6667, 0.1269], ["C", 0.3333, 0.0, 0.1269], ["C", 0.1667, 0.1667, 0.1269], ["C", 0.3333, 0.5, 0.1269], ["C", 0.5, 0.8333, 0.1269], ["C", 0.5, 0.3333, 0.1269], ["C", 0.6667, 0.6667, 0.1269], ["C", 0.8333, 0.0, 0.1269], ["C", 0.6667, 0.1667, 0.1269], ["C", 0.8333, 0.5, 0.1269], ["C", 0.0, 0.8333, 0.1269], ["C", 0.0, 0.3333, 0.1269], ["Si", 0.1667, 0.6667, 0.1692], ["Si", 0.3333, 0.0, 0.1692], ["Si", 0.1667, 0.1667, 0.1692], ["Si", 0.3333, 0.5, 0.1692], ["Si", 0.5, 0.8333, 0.1692], ["Si", 0.5, 0.3333, 0.1692], ["Si", 0.6667, 0.6667, 0.1692], ["Si", 0.8333, 0.0, 0.1692], ["Si", 0.6667, 0.1667, 0.1692], ["Si", 0.8333, 0.5, 0.1692], ["Si", 0.0, 0.8333, 0.1692], ["Si", 0.0, 0.3333, 0.1692], ["C", 1.0, 0.5, 0.1832], ["C", 0.1667, 0.8333, 0.1832], ["C", 0.0, 0.0, 0.1832], ["C", 0.1667, 0.3333, 0.1832], ["C", 0.3333, 0.6667, 0.1832], ["C", 0.3333, 0.1667, 0.1832], ["C", 0.5, 0.5, 0.1832], ["C", 0.6667, 0.8333, 0.1832], ["C", 0.5, 1.0, 0.1832], ["C", 0.6667, 0.3333, 0.1832], ["C", 0.8333, 0.6667, 0.1832], ["C", 0.8333, 0.1667, 0.1832], ["Si", 1.0, 0.5, 0.2256], ["Si", 0.1667, 0.8333, 0.2256], ["Si", 0.0, 0.0, 0.2256], ["Si", 0.1667, 0.3333, 0.2256], ["Si", 0.3333, 0.6667, 0.2256], ["Si", 0.3333, 0.1667, 0.2256], ["Si", 0.5, 0.5, 0.2256], ["Si", 0.6667, 0.8333, 0.2256], ["Si", 0.5, 1.0, 0.2256], ["Si", 0.6667, 0.3333, 0.2256], ["Si", 0.8333, 0.6667, 0.2256], ["Si", 0.8333, 0.1667, 0.2256], ["C", 0.1667, 0.6667, 0.2397], ["C", 0.3333, 0.0, 0.2397], ["C", 0.1667, 0.1667, 0.2397], ["C", 0.3333, 0.5, 0.2397], ["C", 0.5, 0.8333, 0.2397], ["C", 0.5, 0.3333, 0.2397], ["C", 0.6667, 0.6667, 0.2397], ["C", 0.8333, 0.0, 0.2397], ["C", 0.6667, 0.1667, 0.2397], ["C", 0.8333, 0.5, 0.2397], ["C", 0.0, 0.8333, 0.2397], ["C", 0.0, 0.3333, 0.2397], ["H", 0.1667, 0.6667, 0.2637], ["H", 0.3333, 0.0, 0.2637], ["H", 0.1667, 0.1667, 0.2637], ["H", 0.3333, 0.5, 0.2637], ["H", 0.5, 0.8333, 0.2637], ["H", 0.5, 0.3333, 0.2637], ["H", 0.6667, 0.6667, 0.2637], ["H", 0.8333, 0.0, 0.2637], ["H", 0.6667, 0.1667, 0.2637], ["H", 0.8333, 0.5, 0.2637], ["H", 0.0, 0.8333, 0.2637], ["H", 0.0, 0.3333, 0.2637], ["O", 0.1687, 0.8259, 0.6513], ["Y", 0.9144, 0.3494, 0.6759], ["O", 0.2058, 0.8694, 0.9653], ["O", 0.5022, 0.0137, 0.8617], ["O", 0.5254, 0.7576, 0.7045], ["O", 0.5523, 0.4594, 0.8308], ["O", 0.3085, 0.7423, 0.844], ["O", 0.6869, 0.3392, 0.6515], ["O", 0.3887, 0.3765, 0.6999], ["O", 0.5411, 0.8016, 0.8786], ["O", 0.2113, 0.0048, 0.8115], ["O", 0.4577, 0.3135, 0.8967], ["O", 0.1301, 0.0861, 0.8611], ["Be", 0.4141, 0.8419, 0.8719], ["Y", 0.4603, 0.8153, 0.7483], ["Y", 0.7327, 0.021, 0.8707], ["O", 0.764, 0.4515, 0.9014], ["O", 0.6878, 0.8482, 0.6499], ["Y", 0.7754, 0.6416, 0.7624], ["O", 0.5344, 0.2222, 0.8184], ["O", 0.186, 0.3265, 0.9649], ["Y", 0.8896, 0.3583, 0.924], ["O", 0.9954, 0.3001, 0.8866], ["O", 0.4843, 0.0025, 0.6512], ["Y", 0.3154, 0.5497, 0.6932], ["Y", 0.9975, 0.8752, 0.837], ["Be", 0.4926, 0.1214, 0.7413], ["Y", 0.7281, 0.9008, 0.7959], ["Y", 0.6291, 0.9793, 0.6827], ["O", 0.4757, 0.4994, 0.9651], ["O", 0.8146, 0.9327, 0.7005], ["Be", 0.3309, 0.3589, 0.8975], ["Be", 0.946, 0.3252, 0.8502], ["O", 0.5705, 0.9811, 0.7889], ["Be", 0.683, 0.7784, 0.7174], ["O", 0.6434, 0.248, 0.75], ["O", 0.8249, 0.4451, 0.709], ["Y", 0.742, 0.2351, 0.7919], ["O", 0.5082, 0.6673, 0.8105], ["Be", 0.3359, 0.3322, 0.6644], ["O", 0.8219, 0.6564, 0.6527], ["Y", 0.3902, 0.9581, 0.8159], ["O", 0.8027, 0.1767, 0.9625], ["Be", 0.3406, 0.0222, 0.9594], ["O", 0.1693, 0.1937, 0.9136], ["O", 0.3216, 0.7757, 0.9043], ["Y", 0.6056, 0.6501, 0.8581], ["Be", 0.8386, 0.5108, 0.8298], ["O", 0.0237, 0.0315, 0.9637], ["Y", 0.9488, 0.1353, 0.7273], ["O", 0.8304, 0.3862, 0.851], ["Y", 0.6142, 0.47, 0.9308], ["Y", 0.9758, 0.7366, 0.6952], ["O", 0.8284, 0.6683, 0.9615], ["Y", 0.2135, 0.5379, 0.8766], ["O", 0.8518, 0.1126, 0.7715], ["O", 0.7759, 0.4723, 0.7985], ["O", 0.8861, 0.642, 0.8511], ["O", 0.9845, 0.9821, 0.6511], ["Be", 0.6462, 0.1516, 0.9476], ["Y", 0.3284, 0.2503, 0.836], ["O", 0.3383, 0.4949, 0.9177], ["O", 0.3612, 0.1297, 0.7509], ["Y", 0.0807, 0.5541, 0.7413], ["Be", 0.1688, 0.1749, 0.9496], ["O", 0.9914, 0.7059, 0.745], ["Be", 0.1748, 0.6788, 0.6619], ["O", 0.4677, 0.9977, 0.7179], ["O", 0.7745, 0.1772, 0.7093], ["O", 0.1972, 0.348, 0.6529], ["O", 0.3244, 0.6338, 0.9641], ["O", 0.4924, 0.0274, 0.9636], ["Be", 0.4798, 0.5095, 0.8025], ["O", 0.7837, 0.8681, 0.8441], ["O", 0.0259, 0.5417, 0.6482], ["Y", 0.0484, 0.2494, 0.7984], ["O", 0.8555, 0.1686, 0.8319], ["Be", 0.1303, 0.0494, 0.8941], ["O", 0.483, 0.4857, 0.65], ["O", 0.0278, 0.5592, 0.8942], ["O", 0.6698, 0.8408, 0.9617], ["O", 0.1634, 0.6704, 0.6971], ["Y", 0.3459, 0.3268, 0.7495], ["Be", 0.7455, 0.2917, 0.7238], ["Y", 0.1233, 0.7354, 0.9247], ["O", 0.2669, 0.7787, 0.7781], ["O", 0.3375, 0.1881, 0.652], ["Be", 0.8861, 0.5295, 0.8762], ["O", 0.0092, 0.5227, 0.9607], ["Be", 0.3165, 0.4776, 0.9522], ["O", 0.3138, 0.6686, 0.6503], ["Y", 0.4925, 0.7358, 0.9265], ["Y", 0.3153, 0.0116, 0.6833], ["O", 0.8196, 0.1475, 0.6503], ["Y", 0.1377, 0.9442, 0.7616], ["Y", 0.601, 0.2511, 0.8735], ["O", 0.1203, 0.1579, 0.7588], ["O", 0.3148, 0.154, 0.9641], ["O", 0.0742, 0.3686, 0.7102], ["Y", 0.2667, 0.5961, 0.8041], ["O", 0.5481, 0.4596, 0.7756], ["O", 0.3059, 0.5756, 0.7463], ["Y", 0.641, 0.4777, 0.6816], ["O", 0.6633, 0.6756, 0.9089], ["O", 0.6734, 0.1622, 0.9122], ["Be", 0.0235, 0.1808, 0.8985], ["O", 0.0663, 0.8934, 0.9069], ["Y", 0.8614, 0.8574, 0.9311], ["Be", 0.603, 0.3941, 0.8042], ["O", 0.299, 0.3825, 0.7998], ["O", 0.3265, 0.4171, 0.8651], ["O", 0.0081, 0.4072, 0.7789], ["O", 0.736, 0.6585, 0.7132], ["O", 0.0986, 0.4317, 0.835], ["O", 0.128, 0.9491, 0.71], ["O", 0.6608, 0.3185, 0.9619], ["Be", 0.8385, 0.9168, 0.6664], ["O", 0.9142, 0.8466, 0.7903], ["O", 0.6675, 0.7908, 0.7536], ["O", 0.8859, 0.0337, 0.9035]]}, "structure_after_r2scan": {"lattice_angstrom": [[9.228, 5.328, 0.0], [-9.228, 5.328, 0.0], [0.0, 0.0, 44.649]], "sites_fractional": [["Si", 0.0037, 0.507, 0.6121], ["Si", 0.1653, 0.8319, 0.6137], ["Si", 0.9977, 0.9964, 0.6146], ["Si", 0.1707, 0.3342, 0.6156], ["Si", 0.3325, 0.6659, 0.6134], ["Si", 0.3339, 0.1682, 0.6141], ["Si", 0.4979, 0.4983, 0.6129], ["Si", 0.6692, 0.8334, 0.6131], ["Si", 0.4967, 0.9994, 0.6145], ["Si", 0.67, 0.3313, 0.6146], ["Si", 0.8309, 0.6628, 0.6154], ["Si", 0.8291, 0.159, 0.6135], ["C", 0.1697, 0.6699, 0.5984], ["C", 0.3311, 0.0002, 0.6004], ["C", 0.1657, 0.1656, 0.6008], ["C", 0.3328, 0.5, 0.5994], ["C", 0.5003, 0.8334, 0.6006], ["C", 0.502, 0.3324, 0.6], ["C", 0.6661, 0.6647, 0.6002], ["C", 0.8346, 0.9985, 0.5986], ["C", 0.6648, 0.1637, 0.5999], ["C", 0.8334, 0.4995, 0.5997], ["C", 0.9983, 0.83, 0.6006], ["C", 0.0004, 0.333, 0.6019], ["Si", 0.1673, 0.6676, 0.5568], ["Si", 0.3327, 0.0001, 0.5577], ["Si", 0.1662, 0.1664, 0.558], ["Si", 0.333, 0.4999, 0.5574], ["Si", 0.5001, 0.8335, 0.5578], ["Si", 0.5005, 0.3329, 0.5577], ["Si", 0.6668, 0.6662, 0.5577], ["Si", 0.8337, 0.9998, 0.5572], ["Si", 0.666, 0.1659, 0.5577], ["Si", 0.8329, 0.5001, 0.5575], ["Si", 0.9994, 0.8323, 0.5579], ["Si", 0.0002, 0.3329, 0.5581], ["C", 0.1667, 0.5, 0.5434], ["C", 0.3333, 0.8333, 0.5434], ["C", 0.1667, 1.0, 0.5434], ["C", 0.3333, 0.3333, 0.5434], ["C", 0.5, 0.6667, 0.5434], ["C", 0.5, 0.1667, 0.5434], ["C", 0.6667, 0.5, 0.5434], ["C", 0.8333, 0.8333, 0.5434], ["C", 0.6667, 1.0, 0.5434], ["C", 0.8333, 0.3333, 0.5434], ["C", 0.0, 0.6667, 0.5434], ["C", 0.0, 0.1667, 0.5434], ["Si", 0.1667, 0.5, 0.501], ["Si", 0.3333, 0.8333, 0.501], ["Si", 0.1667, 1.0, 0.501], ["Si", 0.3333, 0.3333, 0.501], ["Si", 0.5, 0.6667, 0.501], ["Si", 0.5, 0.1667, 0.501], ["Si", 0.6667, 0.5, 0.501], ["Si", 0.8333, 0.8333, 0.501], ["Si", 0.6667, 1.0, 0.501], ["Si", 0.8333, 0.3333, 0.501], ["Si", 0.0, 0.6667, 0.501], ["Si", 0.0, 0.1667, 0.501], ["C", 0.1667, 0.6667, 0.4869], ["C", 0.3333, 0.0, 0.4869], ["C", 0.1667, 0.1667, 0.4869], ["C", 0.3333, 0.5, 0.4869], ["C", 0.5, 0.8333, 0.4869], ["C", 0.5, 0.3333, 0.4869], ["C", 0.6667, 0.6667, 0.4869], ["C", 0.8333, 0.0, 0.4869], ["C", 0.6667, 0.1667, 0.4869], ["C", 0.8333, 0.5, 0.4869], ["C", 0.0, 0.8333, 0.4869], ["C", 0.0, 0.3333, 0.4869], ["Si", 0.1667, 0.6667, 0.4446], ["Si", 0.3333, 0.0, 0.4446], ["Si", 0.1667, 0.1667, 0.4446], ["Si", 0.3333, 0.5, 0.4446], ["Si", 0.5, 0.8333, 0.4446], ["Si", 0.5, 0.3333, 0.4446], ["Si", 0.6667, 0.6667, 0.4446], ["Si", 0.8333, 0.0, 0.4446], ["Si", 0.6667, 0.1667, 0.4446], ["Si", 0.8333, 0.5, 0.4446], ["Si", 0.0, 0.8333, 0.4446], ["Si", 0.0, 0.3333, 0.4446], ["C", 1.0, 0.5, 0.4306], ["C", 0.1667, 0.8333, 0.4306], ["C", 0.0, 0.0, 0.4306], ["C", 0.1667, 0.3333, 0.4306], ["C", 0.3333, 0.6667, 0.4306], ["C", 0.3333, 0.1667, 0.4306], ["C", 0.5, 0.5, 0.4306], ["C", 0.6667, 0.8333, 0.4306], ["C", 0.5, 1.0, 0.4306], ["C", 0.6667, 0.3333, 0.4306], ["C", 0.8333, 0.6667, 0.4306], ["C", 0.8333, 0.1667, 0.4306], ["Si", 1.0, 0.5, 0.3882], ["Si", 0.1667, 0.8333, 0.3882], ["Si", 0.0, 0.0, 0.3882], ["Si", 0.1667, 0.3333, 0.3882], ["Si", 0.3333, 0.6667, 0.3882], ["Si", 0.3333, 0.1667, 0.3882], ["Si", 0.5, 0.5, 0.3882], ["Si", 0.6667, 0.8333, 0.3882], ["Si", 0.5, 1.0, 0.3882], ["Si", 0.6667, 0.3333, 0.3882], ["Si", 0.8333, 0.6667, 0.3882], ["Si", 0.8333, 0.1667, 0.3882], ["C", 0.1667, 0.6667, 0.3741], ["C", 0.3333, 0.0, 0.3741], ["C", 0.1667, 0.1667, 0.3741], ["C", 0.3333, 0.5, 0.3741], ["C", 0.5, 0.8333, 0.3741], ["C", 0.5, 0.3333, 0.3741], ["C", 0.6667, 0.6667, 0.3741], ["C", 0.8333, 0.0, 0.3741], ["C", 0.6667, 0.1667, 0.3741], ["C", 0.8333, 0.5, 0.3741], ["C", 0.0, 0.8333, 0.3741], ["C", 0.0, 0.3333, 0.3741], ["H", 0.1667, 0.6667, 0.3501], ["H", 0.3333, 0.0, 0.3501], ["H", 0.1667, 0.1667, 0.3501], ["H", 0.3333, 0.5, 0.3501], ["H", 0.5, 0.8333, 0.3501], ["H", 0.5, 0.3333, 0.3501], ["H", 0.6667, 0.6667, 0.3501], ["H", 0.8333, 0.0, 0.3501], ["H", 0.6667, 0.1667, 0.3501], ["H", 0.8333, 0.5, 0.3501], ["H", 0.0, 0.8333, 0.3501], ["H", 0.0, 0.3333, 0.3501], ["Si", 0.0014, 0.5034, 0.9974], ["Si", 0.1704, 0.8367, 0.0014], ["Si", 0.0029, 0.0042, 0.0], ["Si", 0.1666, 0.3307, 0.0013], ["Si", 0.3306, 0.6607, 0.9997], ["Si", 0.3316, 0.1697, 0.0016], ["Si", 0.4974, 0.5015, 0.0013], ["Si", 0.6678, 0.834, 0.9981], ["Si", 0.5007, 0.0023, 0.0013], ["Si", 0.6669, 0.3306, 0.999], ["Si", 0.8314, 0.6637, 0.9984], ["Si", 0.8293, 0.167, 0.9986], ["C", 0.167, 0.6673, 0.0134], ["C", 0.3353, 0.0037, 0.0153], ["C", 0.1664, 0.1667, 0.0156], ["C", 0.3309, 0.4982, 0.0156], ["C", 0.4989, 0.8324, 0.0124], ["C", 0.5014, 0.3347, 0.0135], ["C", 0.6671, 0.6678, 0.0135], ["C", 0.8334, 0.0013, 0.0128], ["C", 0.666, 0.1665, 0.0147], ["C", 0.8333, 0.4987, 0.0128], ["C", 0.9995, 0.8332, 0.0129], ["C", 0.9992, 0.3341, 0.0122], ["Si", 0.1663, 0.6661, 0.056], ["Si", 0.3339, 0.0009, 0.0571], ["Si", 0.1665, 0.1666, 0.0572], ["Si", 0.3327, 0.4997, 0.057], ["Si", 0.4999, 0.8329, 0.0558], ["Si", 0.5006, 0.3335, 0.0563], ["Si", 0.667, 0.6671, 0.0559], ["Si", 0.8331, 0.0002, 0.0557], ["Si", 0.6667, 0.1668, 0.0566], ["Si", 0.8333, 0.4995, 0.0556], ["Si", 0.9993, 0.8329, 0.0559], ["Si", 0.9995, 0.3335, 0.0556], ["C", 0.1667, 0.5, 0.0704], ["C", 0.3333, 0.8333, 0.0704], ["C", 0.1667, 1.0, 0.0704], ["C", 0.3333, 0.3333, 0.0704], ["C", 0.5, 0.6667, 0.0704], ["C", 0.5, 0.1667, 0.0704], ["C", 0.6667, 0.5, 0.0704], ["C", 0.8333, 0.8333, 0.0704], ["C", 0.6667, 1.0, 0.0704], ["C", 0.8333, 0.3333, 0.0704], ["C", 0.0, 0.6667, 0.0704], ["C", 0.0, 0.1667, 0.0704], ["Si", 0.1667, 0.5, 0.1128], ["Si", 0.3333, 0.8333, 0.1128], ["Si", 0.1667, 1.0, 0.1128], ["Si", 0.3333, 0.3333, 0.1128], ["Si", 0.5, 0.6667, 0.1128], ["Si", 0.5, 0.1667, 0.1128], ["Si", 0.6667, 0.5, 0.1128], ["Si", 0.8333, 0.8333, 0.1128], ["Si", 0.6667, 1.0, 0.1128], ["Si", 0.8333, 0.3333, 0.1128], ["Si", 0.0, 0.6667, 0.1128], ["Si", 0.0, 0.1667, 0.1128], ["C", 0.1667, 0.6667, 0.1269], ["C", 0.3333, 0.0, 0.1269], ["C", 0.1667, 0.1667, 0.1269], ["C", 0.3333, 0.5, 0.1269], ["C", 0.5, 0.8333, 0.1269], ["C", 0.5, 0.3333, 0.1269], ["C", 0.6667, 0.6667, 0.1269], ["C", 0.8333, 0.0, 0.1269], ["C", 0.6667, 0.1667, 0.1269], ["C", 0.8333, 0.5, 0.1269], ["C", 0.0, 0.8333, 0.1269], ["C", 0.0, 0.3333, 0.1269], ["Si", 0.1667, 0.6667, 0.1692], ["Si", 0.3333, 0.0, 0.1692], ["Si", 0.1667, 0.1667, 0.1692], ["Si", 0.3333, 0.5, 0.1692], ["Si", 0.5, 0.8333, 0.1692], ["Si", 0.5, 0.3333, 0.1692], ["Si", 0.6667, 0.6667, 0.1692], ["Si", 0.8333, 0.0, 0.1692], ["Si", 0.6667, 0.1667, 0.1692], ["Si", 0.8333, 0.5, 0.1692], ["Si", 0.0, 0.8333, 0.1692], ["Si", 0.0, 0.3333, 0.1692], ["C", 1.0, 0.5, 0.1832], ["C", 0.1667, 0.8333, 0.1832], ["C", 0.0, 0.0, 0.1832], ["C", 0.1667, 0.3333, 0.1832], ["C", 0.3333, 0.6667, 0.1832], ["C", 0.3333, 0.1667, 0.1832], ["C", 0.5, 0.5, 0.1832], ["C", 0.6667, 0.8333, 0.1832], ["C", 0.5, 1.0, 0.1832], ["C", 0.6667, 0.3333, 0.1832], ["C", 0.8333, 0.6667, 0.1832], ["C", 0.8333, 0.1667, 0.1832], ["Si", 1.0, 0.5, 0.2256], ["Si", 0.1667, 0.8333, 0.2256], ["Si", 0.0, 0.0, 0.2256], ["Si", 0.1667, 0.3333, 0.2256], ["Si", 0.3333, 0.6667, 0.2256], ["Si", 0.3333, 0.1667, 0.2256], ["Si", 0.5, 0.5, 0.2256], ["Si", 0.6667, 0.8333, 0.2256], ["Si", 0.5, 1.0, 0.2256], ["Si", 0.6667, 0.3333, 0.2256], ["Si", 0.8333, 0.6667, 0.2256], ["Si", 0.8333, 0.1667, 0.2256], ["C", 0.1667, 0.6667, 0.2397], ["C", 0.3333, 0.0, 0.2397], ["C", 0.1667, 0.1667, 0.2397], ["C", 0.3333, 0.5, 0.2397], ["C", 0.5, 0.8333, 0.2397], ["C", 0.5, 0.3333, 0.2397], ["C", 0.6667, 0.6667, 0.2397], ["C", 0.8333, 0.0, 0.2397], ["C", 0.6667, 0.1667, 0.2397], ["C", 0.8333, 0.5, 0.2397], ["C", 0.0, 0.8333, 0.2397], ["C", 0.0, 0.3333, 0.2397], ["H", 0.1667, 0.6667, 0.2637], ["H", 0.3333, 0.0, 0.2637], ["H", 0.1667, 0.1667, 0.2637], ["H", 0.3333, 0.5, 0.2637], ["H", 0.5, 0.8333, 0.2637], ["H", 0.5, 0.3333, 0.2637], ["H", 0.6667, 0.6667, 0.2637], ["H", 0.8333, 0.0, 0.2637], ["H", 0.6667, 0.1667, 0.2637], ["H", 0.8333, 0.5, 0.2637], ["H", 0.0, 0.8333, 0.2637], ["H", 0.0, 0.3333, 0.2637], ["O", 0.1683, 0.8201, 0.6515], ["Y", 0.9141, 0.3413, 0.6758], ["O", 0.206, 0.8653, 0.9651], ["O", 0.5009, 0.9965, 0.8614], ["O", 0.5233, 0.7446, 0.7039], ["O", 0.5472, 0.441, 0.8313], ["O", 0.3067, 0.7253, 0.8439], ["O", 0.6855, 0.3355, 0.6511], ["O", 0.3851, 0.365, 0.6992], ["O", 0.5403, 0.7845, 0.878], ["O", 0.2071, 0.9869, 0.8104], ["O", 0.4533, 0.2992, 0.8963], ["O", 0.1274, 0.0654, 0.8609], ["Be", 0.4132, 0.8247, 0.8717], ["Y", 0.4572, 0.798, 0.7477], ["Y", 0.7306, 0.0051, 0.8704], ["O", 0.7576, 0.4381, 0.9016], ["O", 0.686, 0.8436, 0.6495], ["Y", 0.7705, 0.6232, 0.7619], ["O", 0.5292, 0.2041, 0.818], ["O", 0.1856, 0.3212, 0.9645], ["Y", 0.8855, 0.3502, 0.9248], ["O", 0.9892, 0.2857, 0.8871], ["O", 0.4831, 0.9985, 0.6512], ["Y", 0.3127, 0.5385, 0.6922], ["Y", 0.994, 0.8573, 0.8365], ["Be", 0.488, 0.1075, 0.7398], ["Y", 0.722, 0.8814, 0.7955], ["Y", 0.6251, 0.97, 0.6824], ["O", 0.4768, 0.4977, 0.9649], ["O", 0.8104, 0.9235, 0.7003], ["Be", 0.3238, 0.3409, 0.8974], ["Be", 0.9397, 0.3111, 0.8504], ["O", 0.5641, 0.9633, 0.788], ["Be", 0.682, 0.7675, 0.7168], ["O", 0.6374, 0.2347, 0.7491], ["O", 0.8241, 0.4372, 0.7088], ["Y", 0.7343, 0.2152, 0.791], ["O", 0.5068, 0.65, 0.8103], ["Be", 0.3341, 0.3238, 0.6638], ["O", 0.8194, 0.6513, 0.6524], ["Y", 0.3853, 0.9389, 0.8158], ["O", 0.8026, 0.1701, 0.9625], ["Be", 0.3404, 0.0183, 0.96], ["O", 0.1658, 0.1818, 0.9133], ["O", 0.3213, 0.7598, 0.9038], ["Y", 0.6115, 0.637, 0.8583], ["Be", 0.8315, 0.4933, 0.8302], ["O", 0.0227, 0.0261, 0.9635], ["Y", 0.9455, 0.1256, 0.7271], ["O", 0.8265, 0.3731, 0.852], ["Y", 0.608, 0.4559, 0.931], ["Y", 0.9725, 0.72, 0.6947], ["O", 0.8259, 0.659, 0.9618], ["Y", 0.207, 0.5209, 0.8767], ["O", 0.8457, 0.0932, 0.7717], ["O", 0.7712, 0.4539, 0.7987], ["O", 0.873, 0.6248, 0.8513], ["O", 0.9825, 0.98, 0.6508], ["Be", 0.6457, 0.1417, 0.9478], ["Y", 0.3241, 0.2332, 0.8361], ["O", 0.3387, 0.483, 0.9173], ["O", 0.3537, 0.1164, 0.7465], ["Y", 0.0818, 0.5435, 0.7417], ["Be", 0.167, 0.1676, 0.9496], ["O", 0.9893, 0.6922, 0.7449], ["Be", 0.1752, 0.6728, 0.6619], ["O", 0.4643, 0.982, 0.7172], ["O", 0.7729, 0.1694, 0.7091], ["O", 0.1969, 0.3422, 0.6524], ["O", 0.3237, 0.629, 0.9634], ["O", 0.4919, 0.0229, 0.9636], ["Be", 0.4764, 0.4914, 0.803], ["O", 0.7827, 0.8549, 0.8435], ["O", 0.0241, 0.5364, 0.6486], ["Y", 0.0414, 0.2324, 0.7985], ["O", 0.8491, 0.1562, 0.832], ["Be", 0.1244, 0.0336, 0.8943], ["O", 0.4805, 0.4798, 0.6496], ["O", 0.0237, 0.5488, 0.8944], ["O", 0.6708, 0.8349, 0.9614], ["O", 0.164, 0.6597, 0.6972], ["Y", 0.3404, 0.3166, 0.749], ["Be", 0.7435, 0.2836, 0.7235], ["Y", 0.1273, 0.7241, 0.9255], ["O", 0.2637, 0.7567, 0.7778], ["O", 0.336, 0.181, 0.6516], ["Be", 0.8801, 0.5158, 0.8767], ["O", 0.0094, 0.5163, 0.9606], ["Be", 0.3166, 0.4712, 0.9521], ["O", 0.3129, 0.6626, 0.6501], ["Y", 0.4948, 0.7239, 0.9263], ["Y", 0.311, 0.0056, 0.6839], ["O", 0.8169, 0.1426, 0.65], ["Y", 0.1312, 0.9317, 0.7606], ["Y", 0.5974, 0.2345, 0.8741], ["O", 0.1158, 0.1447, 0.7587], ["O", 0.3153, 0.1506, 0.9639], ["O", 0.0734, 0.3582, 0.7097], ["Y", 0.2652, 0.5782, 0.8045], ["O", 0.543, 0.4414, 0.7759], ["O", 0.3051, 0.5565, 0.7458], ["Y", 0.638, 0.4718, 0.6808], ["O", 0.6643, 0.6636, 0.909], ["O", 0.671, 0.1506, 0.9126], ["Be", 0.0187, 0.1677, 0.8992], ["O", 0.0662, 0.8796, 0.9077], ["Y", 0.8618, 0.8452, 0.932], ["Be", 0.5984, 0.376, 0.8045], ["O", 0.2942, 0.3658, 0.8], ["O", 0.3112, 0.3925, 0.865], ["O", 0.0008, 0.3849, 0.7773], ["O", 0.7365, 0.649, 0.7128], ["O", 0.0912, 0.4174, 0.8347], ["O", 0.1182, 0.9335, 0.7094], ["O", 0.6623, 0.3141, 0.9619], ["Be", 0.8364, 0.9104, 0.6661], ["O", 0.9073, 0.8274, 0.79], ["O", 0.6634, 0.7749, 0.753], ["O", 0.8847, 0.0168, 0.9028]]}, "definitions": "The barrier for holes is the channel's valence edge less the insulator's, and that for electrons is the insulator's conduction edge less the channel's. By our own rule, the glass's valence edge passes over one filled level for every 20 anions, which in oxides usually puts it 0.2 to 0.7 eV under the highest, and with nitrogen can put it further. Its conduction edge passes over up to as many empty levels that are spread over fewer than ten atoms.", "run_times": ["r²SCAN and HSE06 on the channel's crystal (8 atoms): 8 s on 16 vCPUs (Intel Xeon).", "melt, quench and vibrations of the glass with PET-MAD, 6 runs (115 atoms): 3,031 to 3,134 s each on 4 vCPUs (AMD EPYC).", "r²SCAN relaxation of the glass in the DFT code, 6 runs (115 atoms): 94 to 575 s each on 16 vCPUs (AMD EPYC, Intel Xeon).", "levels of the glass in the DFT code, once with HSE06 and twice with dielectric-dependent PBE0, 6 runs (115 atoms): 187 to 398 s each on 16 vCPUs (AMD EPYC, Intel Xeon).", "melt and quench of the insulator on the channel with PET-MAD, 10 runs (288 atoms): 1,292 to 1,453 s each on 16 vCPUs (AMD EPYC).", "r²SCAN relaxation of the stack in the DFT code, 10 runs (384 atoms): 133 to 909 s each on 16 vCPUs (AMD EPYC, Intel Xeon)."]}